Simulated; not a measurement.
{"formula": "HfAsS", "space_group": "Immm", "property": "orbital make-up of the electronic states", "method": {"name": "r²SCAN, with Löwdin's projections of the states", "program": "our DFT code", "known_error": "In our tests on 61 crystals, our DFT code and VASP agreed within 0.05 eV on a centre and 1 point on a share nine times in ten, but another choice of orbitals often changes a share by 10 to 60% of itself, and typically moves a centre by 0.1 eV, or by 0.3 for an early metal's d and 0.7 for a metal's p."}, "notes": ["Our DFT code projects the states on free atoms' orbitals, made orthogonal by Löwdin's method, and our own script averages over energy, so counts and shares are approximate.", "A shell's centre is the mean energy of the middle 80% of its filled states, over all its element's atoms, and its marks are the means around their 10% and 90% points. Its count includes its share of the bonds, so a formally empty shell has one too.", "Energies are from the Fermi level, and states are counted down to −17 eV. A shell may have gaps between its marks, so its centre is a mean and needn't be a level. Weight in a distant band can pull a mark far out, and the centre too.", "Densities of states are of both spins, and are converged to about 5%, except beside narrow peaks and in dips. Those at the Fermi level are averaged over about 0.1 eV, so beside a steep edge they take in its tail.", "The rest of the states lies in shells that aren't named, such as most elements' outer s, or in no orbital, as between the atoms. Most metals' empty p shells aren't projected on, so their neighbours' counts and shares take in part of that weight.", "These states are calculated without spin–orbit coupling, which would split Hf 5d."], "values": {"filled_shells": {"Hf 5d": {"electrons_per_atom": 2.8, "centre_eV": null, "lower_mark_eV": null, "upper_mark_eV": -1.0}, "As 4s": {"electrons_per_atom": 1.6, "centre_eV": -10.99, "lower_mark_eV": -13.1, "upper_mark_eV": -5.9}, "As 4p": {"electrons_per_atom": 3.6, "centre_eV": -3.16, "lower_mark_eV": null, "upper_mark_eV": -1.0}, "S 3p": {"electrons_per_atom": 4.6, "centre_eV": -3.72, "lower_mark_eV": -5.7, "upper_mark_eV": -1.8}}, "states_at_the_fermi_level_per_eV_per_atom": 0.17, "mean_states_per_eV_per_atom_in_ranges_from_the_fermi_level": {"−1.5 to 0 eV": 0.38, "−0.3 to 0 eV": 0.17, "0 to 0.3 eV": 0.12, "0 to 1.5 eV": 0.13}, "shares_at_the_fermi_level_percent": {"Hf 5d": 58, "As 4p": 28, "S 3p": 9, "As 4s": 1, "the rest": 4}, "states_at_the_fermi_level_per_eV_per_atom_of_its_element": {"Hf 5d": 0.29, "As 4s": 0.006, "As 4p": 0.14, "S 3p": 0.047}}, "structure": {"cell": {"a": 3.61, "b": 5.084, "c": 12.357}, "sites": [["Hf", "4i", 0, 0, 0.3619], ["As", "4g", 0, 0.2361, 0], ["S", "4j", 0.5, 0, 0.2133]], "relaxed_in": "r²SCAN", "starting_structure": "a calculated one from the Alexandria database"}, "ground_state": {"method": "r²SCAN", "program": "our DFT code", "energy_above_hull_meV_per_atom": 0, "magnetic_order": "none"}, "repeats": [{"of": "the analysis of the shells", "report": ["Where the record gives no value, any figure that this repeat has for it isn't a value either.", "Our own script projected VASP's r²SCAN states of our DFT code's structure on free atoms' orbitals, made orthogonal by Löwdin's method, so counts and shares are approximate.", "Filled states per atom, of the shells that this analysis covers, with their centre, and in brackets their mean energies around the 10% and the 90% mark: Hf 5d, 2.8 electrons at −3.64 eV (−10.69 to −0.99); As 4s, 1.6 electrons at −11.01 eV (−13.06 to −5.99); As 4p, 3.6 electrons at −3.15 eV (−7.53 to −0.95); S 3p, 4.6 electrons at −3.71 eV (−5.71 to −1.76).", "Energies are from the Fermi level, and states are counted down to −17 eV. A shell may have gaps between its marks, and a little weight in a distant band can pull either one far out."]}, {"of": "the analysis of the Fermi level", "report": ["Where the record gives no value, any figure that this repeat has for it isn't a value either.", "Our own script projected VASP's r²SCAN states of our DFT code's structure on free atoms' orbitals, made orthogonal by Löwdin's method, so counts and shares are approximate.", "States at the Fermi level, per eV and per atom of each element: Hf 5d 0.290, As 4s 0.006, As 4p 0.140 and S 3p 0.048. So the states there are 58% Hf 5d, 1% As 4s, 28% As 4p, 9% S 3p and 4% in other orbitals.", "All the states, of both spins, per eV and atom: 0.167 at the Fermi level. Below it they average 0.173 over 0.3 eV and 0.385 over 1.5 eV, and above it 0.123 and 0.133.", "Within 1.5 eV of the Fermi level, and averaged over about 0.1 eV, that density is highest (0.76) at −1.40 eV. It is lowest (0.093) at +0.65 eV."]}], "notes_on_the_results": {"notes": ["Part of Hf 5d lies far down, among the s bands, which pull its lower mark down to −10.8 eV, and can pull its centre too, which comes out at −3.67 eV, so neither is given as a value.", "Part of As 4p lies far down, among the s bands, which pull its lower mark down to −7.6 eV, so that isn't given as a value.", "Within 1.5 eV of the Fermi level the density of states, per eV and atom and averaged over about 0.1 eV, is highest (0.76) at −1.40 eV. Within 1.5 eV of the Fermi level it is lowest (0.093) at +0.65 eV."]}, "run_times": {"this_property": ["Our DFT code, r²SCAN single point with density of states (6 atoms, 10×10×10 k-mesh, 19×19×19 k-mesh for the density of states): 26 s on 16 vCPUs (AMD EPYC)."]}}